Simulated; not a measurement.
{"formula": "Pd2InGe", "space_group": "P2_1/m", "property": "Bader charges", "method": {"name": "r²SCAN, with Bader's analysis of the density", "program": "our DFT code", "known_error": "In our tests on over 100 crystals, our DFT code's and VASP's mean charges of an element differed by 0.01 e in the median, and by about 0.3 e at most, in perchlorates, where our DFT code's match a calculation with all the electrons."}, "notes": ["A Bader charge is not an oxidation state: in a salt it's usually smaller, and in an alloy it also counts how the atoms share the space.", "Our own script averages the atoms' charges, and gives any maximum of the density on a bond between two like atoms of a non-metal or metalloid to those atoms.", "Electrons between the atoms, as in an electride, count as an atom's unless the density has a maximum there."], "structure": {"cell": {"a": 3.991, "b": 5.546, "c": 6.603, "beta": 95.73}, "sites": [["Pd", "4f", 0.2142, 0.0009, 0.2088], ["In", "2e", 0.2506, 0.25, 0.5792], ["Ge", "2e", 0.6988, 0.25, 0.1034]], "relaxed_in": "r²SCAN", "starting_structure": "a calculated one from the Alexandria database"}, "values": {"mean_charges_e": {"Pd": -0.52, "In": 0.64, "Ge": 0.4}, "mean_basin_volumes_Å3": {"Pd": 18.8, "In": 19.5, "Ge": 15.6}}, "ground_state": {"method": "r²SCAN", "program": "our DFT code", "energy_above_hull_meV_per_atom": 53, "magnetic_order": "none"}, "run_times": {"this_property": ["Our DFT code, r²SCAN single point with Bader charges (8 atoms, 600 k-points): 14 s on 16 vCPUs (AMD EPYC)."]}}